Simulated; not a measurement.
{"formula": "Ag2PO3F", "space_group": "C2/c", "property": "electronic permittivity and Born charges", "method": {"name": "HSE06 perturbation theory, with the ions held, on the structure from r²SCAN", "program": "dft", "known_error": "In our tests of HSE06 on 19 crystals without moments, the electronic permittivity was typically 2% from the measured one, and at worst 35% too low."}, "notes": ["The indices and the reflectance, at normal incidence, hold well below the gap and above the vibrations, and the polarisability is by Clausius and Mossotti's relation. A single permittivity is a mean over directions, and the single index and the reflectance follow from the mean electronic permittivity. The principal indices are listed lowest first, and the birefringence is their spread.", "Tensors have x along a and y in the plane of a and b, and a Born tensor is that of the atom at its site's listed position, with a row for each direction of the field. An element's sites are numbered in the structure's order.", "The structure's stability wasn't tested in HSE06.", "The remaining notes are on the crystal's structure and ground state.", "r²SCAN puts Cu's and Ag's filled d levels too high, so such a compound's gap is typically 0.8 to 1.5 eV too narrow, and can close."], "caution": "Some of these results are doubtful; see the notes after them.", "structure": {"cell": {"a": 9.35, "b": 5.446, "c": 14.825, "beta": 84.83}, "sites": [["Ag", "4a", 0, 0, 0], ["Ag", "4e", 0, 0.0336, 0.25], ["Ag", "8f", 0.1255, 0.4466, 0.6768], ["P", "8f", 0.1947, 0.4506, 0.883], ["O", "8f", 0.0802, 0.2547, 0.8751], ["O", "8f", 0.1539, 0.1491, 0.1146], ["O", "8f", 0.1839, 0.3364, 0.3176], ["F", "8f", 0.1571, 0.4339, 0.4805]], "relaxed_in": "r²SCAN", "starting_structure": "a measured one from the Crystallography Open Database"}, "values": {"electronic_permittivity": 3.1, "refractive_index": 1.76, "principal_refractive_indices": [1.728, 1.77, 1.782], "birefringence": 0.055, "reflectance_below_the_gap": 0.076, "electronic_polarisability_Å3_per_formula_unit": 9.23, "electronic_permittivity_tensor": [[3.17, 0, 0.04], [0, 3.13, 0], [0.04, 0, 2.99]], "born_charges_e": [{"site": "Ag1", "mean": 1.41, "tensor": [[1.22, 0.23, 0.18], [0.19, 1.3, -0.22], [0.16, -0.13, 1.72]]}, {"site": "Ag2", "mean": 1.37, "tensor": [[1.43, 0, -0.06], [0, 1.26, 0], [-0.01, 0, 1.41]]}, {"site": "Ag3", "mean": 1.33, "tensor": [[1.4, 0.09, 0.19], [-0.07, 1.45, -0.04], [0.17, 0.04, 1.13]]}, {"site": "P", "mean": 3.44, "tensor": [[3.86, 0.17, -0.01], [0.05, 3.31, -0.22], [-0.04, -0.13, 3.13]]}, {"site": "O1", "mean": -1.69, "tensor": [[-2.03, -0.62, -0.12], [-0.55, -1.71, 0.17], [-0.23, 0.1, -1.33]]}, {"site": "O2", "mean": -1.68, "tensor": [[-2.27, 0.28, -0.05], [0.23, -1.48, -0.05], [-0.02, -0.09, -1.3]]}, {"site": "O3", "mean": -1.68, "tensor": [[-1.58, 0.12, -0.2], [0.08, -1.98, -0.44], [-0.15, -0.57, -1.49]]}, {"site": "F", "mean": -1.09, "tensor": [[-0.71, -0.12, 0.14], [-0.13, -0.87, 0.42], [0.19, 0.49, -1.7]]}]}, "ground_state": {"method": "r²SCAN", "program": "dft", "energy_above_hull_meV_per_atom": 4, "magnetic_order": "none"}, "notes_on_the_results": {"notes": ["Where the gap without exact exchange is narrow or closed, as it is here, HSE06's electronic permittivity can be far off."]}, "run_times": {"this_property": ["HSE06 single point (28 atoms, 24 k-points): 49 s on 16 vCPUs (AMD EPYC).", "HSE06 DFPT permittivity and Born charges with their ground state (28 atoms, 24 k-points): 26 min on 32 vCPUs (AMD EPYC).", "Together these used 14 vCPU-hours."]}}